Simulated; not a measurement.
{"series": "Pt(CH3)3*, on the clean faces of conductors", "what_changes": "the face", "about": "These values are gathered from the members' own records, and the series may have further members that aren't given here. A pair of members is compared in the methods that have both. The methods disagree on it if two put it in opposite orders, each by more than any stated margin, and it's otherwise too close to tell if one is within that margin. Signs are counted likewise. A percentage is null where the mean size is within the margin. Agreement between methods doesn't show that they're right.", "quantities": [{"quantity": "the energy of Pt(solid) + 3 CH4(g) → Pt(CH3)3* + 1.5 H2(g), in eV", "methods_and_checks": ["Plane-wave PAW DFT. rev-vdW-DF2 made the structures and vibrations, from starts that learned potentials proposed, and r²SCAN+rVV10, optB88-vdW and RPBE are single points on those structures. optB88-vdW is close kin to rev-vdW-DF2, so their agreement shows little, and RPBE has no dispersion, so it binds large fragments too weakly. A star marks what is adsorbed. Each fragment is alone in its cell on a clean face, where a film that grows is crowded and rough. Energies are electronic, with no zero-point energy unless they say so. Against 9 binding energies of H, O and small molecules on Ru, Rh and Ir, derived from measurements, the mean absolute error was 0.33 eV (29% of the mean size) in rev-vdW-DF2, 0.49 (43%) in r²SCAN+rVV10, 0.33 (29%) in optB88-vdW and 0.29 (25%) in RPBE. In rev-vdW-DF2, all of them were too strong. RPBE's error is mostly that of NH₃ and two alkanes, which it binds too weakly or not at all. In rev-vdW-DF2, 7 differences between them of over 0.2 eV (0.61 on average) were 25% off, and 100% had the right sign. So rev-vdW-DF2 missed our pass mark (0.2 eV and 25%, with differences under 50% off and 85% right in sign). Trends between faces are barely tested. No measured case had a halogen, a precursor or a large ligand, or was on Mo or a compound. In all 26 whole reactions that were checked against tabulated enthalpies (of metal halides, carbonyls and RuO₄), all four methods put the way from the gaseous precursor to the film too far uphill, by a mean 1.6 to 1.9 eV a molecule (47% to 57% of the mean size). Their spread doesn't show this error, and how it's shared among the steps is unknown."], "members": [{"member": "Pt(111)", "rev-vdW-DF2": 1.71, "r²SCAN+rVV10": 1.64, "optB88-vdW": 1.59, "RPBE": 2.63}, {"member": "PtSi(011)", "note": "In DFT 1 of its 4 starts didn't stay whole, and the lowest of those became Pt(CH3)2* + CH3*, so this minimum may be a high and short-lived one, whose energy is no guide to how strongly the face binds it.", "rev-vdW-DF2": 1.76, "r²SCAN+rVV10": 1.68, "optB88-vdW": 1.72, "RPBE": 2.47}], "agreement": {"margin": 0.05, "all methods but RPBE": {"on_each_member's_sign": {"agree": 2, "disagree": 0}, "on_each_pair's_order": {"agree": 0, "disagree": 0, "too_close_to_tell": 1}}, "all methods": {"on_each_member's_sign": {"agree": 2, "disagree": 0}, "on_each_pair's_order": {"agree": 0, "disagree": 1}}, "r²SCAN+rVV10 against rev-vdW-DF2": {"on_each_member's_sign": {"agree": 2, "disagree": 0}, "on_each_pair's_order": {"agree": 0, "disagree": 0, "too_close_to_tell": 1}, "mean_difference": -0.075, "mean_absolute_difference_as_percent_of_the_mean_size": 4.3, "mean_absolute_difference_in_changes_between_members_as_percent_of_their_mean_size": 20.0}, "optB88-vdW against rev-vdW-DF2": {"on_each_member's_sign": {"agree": 2, "disagree": 0}, "on_each_pair's_order": {"agree": 0, "disagree": 0, "too_close_to_tell": 1}, "mean_difference": -0.08, "mean_absolute_difference_as_percent_of_the_mean_size": 4.6, "mean_absolute_difference_in_changes_between_members_as_percent_of_their_mean_size": 160.0}, "RPBE against rev-vdW-DF2": {"on_each_member's_sign": {"agree": 2, "disagree": 0}, "on_each_pair's_order": {"agree": 0, "disagree": 0, "too_close_to_tell": 1}, "mean_difference": 0.815, "mean_absolute_difference_as_percent_of_the_mean_size": 47.0, "mean_absolute_difference_in_changes_between_members_as_percent_of_their_mean_size": 420.0}}}]}